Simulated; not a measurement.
{"formula": "InAlCr2O6", "space_group": "R3", "property": "spontaneous polarisation and its reversal", "method": {"name": "r²SCAN+U (U = 1 eV on Cr), by the Berry phase along a path from a relaxed non-polar structure, at 0 K", "program": "The DFT code, with our own scripts for that structure, the path, the branch and the barrier", "known_error": "In our tests on 22 ferroelectric phases, the polarisation at 0 K was typically 28% from the one measured at finite temperature and usually too high, by half or more in all five with barriers under 5 meV per atom. At worst it was 6.6 times the measured one in SrBi₂Ta₂O₉ and 3.5 times in Sn₂P₂S₆, or 1.9 and 2.3 times other published values, which we took up only after seeing those misses. No measurement tests the barrier or the field."}, "notes": ["The polarisation is the change from the reference, a non-polar structure halfway to the reversed crystal, on the one branch that the Berry phase follows over 7 points of a path from there to the crystal, which are interpolated and not relaxed. It is the charge that this route carries, and one that moves other atoms, or turns whole molecules, can give another size or the opposite sign.", "The reference was relaxed with its symmetry held, and is given with its own axes, origin and order of sites.", "The shifts of the crystal's sites run from the reference to the crystal, and are measured from the mean of the O atoms.", "The reference is the top of the path. Another route could be easier.", "The ideal field comes from the path's steepest slope of the energy against the polarisation, with the whole crystal turning over at once. Real crystals switch at far lower fields, by moving the walls between domains, if they don't break down first.", "Of five far references that were found, DFT was given only the two that a learned potential, PET-OMat, chose after relaxing each itself. No value here is the potential's.", "References were sought only in the crystal's primitive cell. An antipolar order that needs a larger cell wasn't tried, and could lie far lower, even below the crystal.", "The remaining notes are on the crystal's structure and ground state.", "In our tests on oxides, the gap in r²SCAN with a U missed measured ones by 0.5 eV on average, and was about as often too wide as too narrow.", "r²SCAN+U can choose the wrong magnetic order, or give one to a crystal that really has none."], "caution": "Some of these results are doubtful; see the notes after them.", "values": {"spontaneous_polarisation_μC_per_cm2": 92.1, "switching_barrier_upper_bound_meV_per_atom": 161, "polar_well_depth_upper_bound_meV_per_atom": null, "ideal_switching_field_upper_bound_MV_per_cm": 43.0, "its_components_along_the_axes_μC_per_cm2": {"c": -92.1}, "quanta_between_branches_μC_per_cm2": {"c": 216}, "shifts_along_the_polarisation_Å": {"In": 0.73, "Al": 0.89, "Cr1": 0.21, "Cr2": 0.17, "O1": 0.06, "O2": -0.06}, "reference_band_gap_eV": 2.19, "reference_energy_above_the_crystal_meV_per_atom": 161, "reference_structure": {"space_group": "R32", "cell": {"a": 5.171, "c": 13.343}, "sites": [["In", "3a", 0, 0, 0], ["Al", "3b", 0, 0, 0.5], ["Cr", "6c", 0, 0, 0.2488], ["O", "9d", 0.6123, 0, 0], ["O", "9e", 0.3443, 0, 0.5]]}}, "structure": {"cell": {"a": 5.071, "c": 13.647}, "sites": [["In", "3a", 0, 0, 0], ["Al", "3a", 0, 0, 0.4881], ["Cr", "3a", 0, 0, 0.2864], ["Cr", "3a", 0, 0, 0.7921], ["O", "9b", 0.0179, 0.3449, 0.5491], ["O", "9b", 0.0269, 0.7285, 0.3906]], "relaxed_in": "r²SCAN+U (U = 1 eV on Cr)", "starting_structure": "a calculated one from the Alexandria database"}, "ground_state": {"method": "r²SCAN+U", "program": "dft", "energy_above_hull_meV_per_atom": 54, "magnetic_order": "ferromagnetic"}, "notes_on_the_results": {"notes": ["The path has a gap at every point that was calculated.", "Another reference, in space group R-3, lies 29.3 meV per atom above the crystal. It gives no polarisation, since the electrons' state and its Berry phase couldn't be followed smoothly to it.", "The lowest reference did relax, but we give no depth for the polar well where a calculation on its route failed or is in doubt.", "The search went on to far references, which take a large shear, or a shift of over 1.2 Å for some atom or 0.56 Å as a root mean square. Their paths' values are printed only for comparison, since a real crystal may well not switch by so long a route.", "A far one, in space group C2/m, lies 497 meV per atom above the crystal. Its unrelaxed path's barrier is 558 meV per atom, and it carries 15.9 μC/cm²."]}, "run_times": {"this_property": ["r²SCAN+U relaxation (10 atoms, 108 k-points, spin-polarised, 6 steps): 16 s on 4 vCPUs (AMD EPYC).", "r²SCAN+U relaxation, 7 runs (10 atoms, spin-polarised): from 6 s (98 k-points, 2 steps) to 40 s (108 k-points, 19 steps) on 16 vCPUs (AMD EPYC), summing to 2.2 min.", "r²SCAN+U single point (10 atoms, 7×7×7 k-mesh, spin-polarised): 16 s on 4 vCPUs (AMD EPYC).", "r²SCAN+U single point, 2 runs (10 atoms, spin-polarised): 9 s (432 k-points) and 15 s (378 k-points) on 16 vCPUs (AMD EPYC).", "r²SCAN+U single point with band energies, 5 runs (10 atoms, spin-polarised): from 10 s (432 k-points, bands at 28 k-points) to 28 s (441 k-points, bands at 655 k-points) on 16 vCPUs (AMD EPYC), summing to 77 s.", "r²SCAN+U single point with band energies (10 atoms, 7×7×7 k-mesh, bands at 8 k-points, spin-polarised): 18 s on 4 vCPUs (AMD EPYC).", "r²SCAN+U single point with Berry-phase polarisation, 19 runs (10 atoms, spin-polarised): from 11 s (5×5×5 k-mesh) to 24 s (7×7×7 k-mesh) on 4 vCPUs (AMD EPYC), summing to 5.3 min.", "r²SCAN+U single point with Berry-phase polarisation, 9 runs (10 atoms, 7×7×7 k-mesh, spin-polarised): 15 to 23 s each on 16 vCPUs (AMD EPYC), summing to 2.9 min.", "The learned potential PET-OMat, screening of polarisation-switching paths (10 atoms, 5 paths): 25 s on 4 vCPUs (AMD EPYC).", "Together these used 2.2 vCPU-hours."]}}